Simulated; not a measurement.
{"formula": "Li3V5O10", "space_group": "P-1", "property": "effective masses", "method": {"name": "r²SCAN+U without spin–orbit coupling or phonons, as the bare bands' conductivity masses, averaged over each edge's carriers at 300 K", "program": "The DFT code and BoltzTraP2 26.3.1"}, "notes": ["A carrier's mass is the harmonic mean over directions.", "The distance to the next band is the least at one k-point, among the states within 0.1 eV of the edge.", "The moments are held in their order, which a real crystal may have lost at 300 K. Another order, even of nearly the same energy, can halve or double a heavy mass.", "These masses can depend strongly on the U, and with the same U two codes differed by a quarter in one of our tests. Real carriers in such a crystal may hop as small polarons, which are left out.", "The remaining notes are on the crystal's structure and ground state.", "In our tests on oxides, the gap in r²SCAN with a U missed measured ones by 0.5 eV on average, and was about as often too wide as too narrow.", "r²SCAN+U can choose the wrong magnetic order, or give one to a crystal that really has none."], "caution": "Some of these results are doubtful; see the notes after them.", "structure": {"cell": {"a": 5.047, "b": 5.075, "c": 7.776, "alpha": 74.41, "beta": 73.25, "gamma": 76.88}, "sites": [["Li", "1a", 0, 0, 0], ["Li", "2i", 0.4746, 0.6912, 0.1135], ["V", "1h", 0.5, 0.5, 0.5], ["V", "2i", 0.0219, 0.3796, 0.1865], ["V", "2i", 0.0427, 0.194, 0.5964], ["O", "2i", 0.1884, 0.0419, 0.172], ["O", "2i", 0.2115, 0.6073, 0.9809], ["O", "2i", 0.2188, 0.8251, 0.5555], ["O", "2i", 0.2259, 0.4584, 0.3559], ["O", "2i", 0.2598, 0.3003, 0.7291]], "relaxed_in": "r²SCAN+U (U = 1 eV on V)", "starting_structure": "a calculated one from the Materials Project"}, "values": {"electron_mass_mₑ": 5.6, "electron_masses_by_direction_mₑ": {"at 13° from [1−11]": 3.5, "at 21° from [1−1−1]": 4.4, "at 18° from [11−1]": 36}, "electron_density_of_states_mass_mₑ": 5.8, "effective_density_of_conduction_states_at_300_K_per_cm3": 3.5e+20, "distance_to_the_next_conduction_band_of_its_spin_eV": 0.07, "hole_mass_mₑ": 14, "hole_masses_by_direction_mₑ": {"at 25° from the normal to the ac plane": 9.3, "at 17° from a": 14, "at 9° from [1−1−1]": 23}, "hole_density_of_states_mass_mₑ": 12, "effective_density_of_valence_states_at_300_K_per_cm3": 1e+21, "distance_to_the_next_valence_band_of_its_spin_eV": 0.0}, "ground_state": {"method": "r²SCAN+U", "program": "dft", "energy_above_hull_meV_per_atom": 57, "magnetic_order": "antiferromagnetic"}, "notes_on_the_results": {"notes": ["The gap of these bands, 1.02 eV, is well under HSE06's, 2.35, but HSE06 can overstate the gaps of such compounds, so either may be the nearer.", "The magnetic cell is twice as large as the crystal's primitive cell. That folds the bands, so the next band can be the same one, brought from another wavevector."], "on_the_method": {"known_error": "We have no test on magnets or on bands as narrow as its electrons' and holes', whose masses depend strongly on the functional and the U, and whose real carriers often hop as small polarons."}}, "run_times": {"this_property": ["r²SCAN+U single point with band energies, 5 runs (36 atoms, 144 k-points, spin-polarised): from 33 s (bands at 1 k-point) to 5.0 min (bands at 320 k-points) on 16 vCPUs, summing to 13 min.", "BoltzTraP2, band interpolation and Boltzmann transport (36 atoms, 20 bands, 343 irreducible k-points): 7 s on 4 vCPUs (Intel Xeon).", "Together these used 3.5 vCPU-hours."]}}